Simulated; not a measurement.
{"formula": "Au3In2Sn2", "space_group": "C2/m", "property": "plasma frequency and Fermi velocity", "method": {"name": "r²SCAN", "program": "The DFT code and BoltzTraP2 26.3.1", "known_error": "In our tests on 28 metals, its plasma frequencies missed the measured ones by 13% in the median and were mostly too high, most of all in the magnets Fe and FeSn, at 1.7 and 2.6 times the measured."}, "notes": ["BoltzTraP2 interpolated the bands from 2659 irreducible k-points. The sums over the Fermi surface are at 300 K, without spin–orbit coupling. The plasma frequency is Drude's, unscreened. All electrons are taken to have one mean free path λ, which isn't calculated. Correlations that make electrons heavier are left out."], "structure": {"cell": {"a": 13.158, "b": 4.295, "c": 6.753, "beta": 118.8}, "sites": [["Au", "2a", 0, 0, 0], ["Au", "4i", 0.2529, 0, 0.2717], ["In", "4i", 0.1083, 0, 0.4818], ["Sn", "4i", 0.373, 0, 0.0342]], "relaxed_in": "r²SCAN", "starting_structure": "a calculated one from the Alexandria database"}, "values": {"plasma_frequency_eV": 6.57, "rms_fermi_velocity_1e5_m_per_s": 10.6, "resistivity_times_mean_free_path_1e-16_ohm_m2": 12.7, "lowest_plasma_frequency_eV": 5.22, "highest_plasma_frequency_eV": 7.18, "resistivity_times_mean_free_path_along_best_axis_1e-16_ohm_m2": 10.9, "resistivity_times_mean_free_path_along_worst_axis_1e-16_ohm_m2": 18.8}, "ground_state": {"method": "r²SCAN", "program": "dft", "energy_above_hull_meV_per_atom": 60, "magnetic_order": "none"}, "notes_on_the_results": {"notes": ["The plasma frequency is 7.18 eV along b, 7.12 at 17° from [10−1] and 5.22 at 22° from [101], with a root mean square of 6.57. On their own k-mesh, these sums have 0.35 states per eV and atom at the Fermi level.", "The resistivity times λ is 18.8 × 10⁻¹⁶ Ω m² at 21° from [101] and 10.9 across that direction, with a harmonic mean of 12.7."]}, "run_times": {"this_property": ["r²SCAN single point with band energies, 8 runs (7 atoms, 270 k-points): from 10 s (bands at 320 k-points) to 30 s (bands at 1,330 k-points) on 16 vCPUs, summing to 2.5 min.", "BoltzTraP2, band interpolation and Boltzmann transport, 4 runs (7 atoms, 6 bands): from 16 s (137 irreducible k-points) to 53 s (2,659 irreducible k-points) on 4 vCPUs (Intel Xeon), summing to 1.8 min.", "Together these used 47 vCPU-minutes."]}}